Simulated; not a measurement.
{"molecule": "Sb(SH)", "what": "The cross section and rate for the ionisation of (sulfanyl)antimony by electrons, with its polarisability, in the gas", "formula": "HSSb", "ligands": {"SH": "sulfanyl"}, "about": "Each species is calculated as one molecule in vacuum, in its lowest form found. Molecules are chosen to fill series, and some have never been made.", "series": ["The ions of M(SH), in the gas", "The ions of SbX, in the gas", "The ions of Sb(SH)ₙ, in the gas"], "method": {"structure": "The lowest form found of the neutral, a triplet, from starts that the learned potential OrbMol-v2 proposed. It was relaxed in ωB97X-D3(BJ), in PySCF.", "cross_section": "The binary-encounter-Bethe (BEB) model of Kim and Rudd (Phys. Rev. A 50, 3954), a formula with no fitted constant, on the binding and kinetic energies of Hartree–Fock orbitals from PySCF 2.15.1. Those are in def2-TZVP. The level with the largest share (92%) of the orbital that ωB97X-D3(BJ)'s ion lacks is moved to ωB97M-V's vertical ionisation energy, as is any that lies above that, and the others keep Hartree–Fock's energies, which are often too deep. The rates depend strongly on those levels, so they're rougher than the peak. It's the total over all the ions that a collision gives, but leaves out excitation followed by autoionisation. Orbitals of like energies are listed together. Atoms beyond Ne have that basis uncontracted, and SBKJC core potentials, after Huo and Kim (Chem. Phys. Lett. 319, 576). Ionisation from those cores is left out.", "on_G₀W₀'s_levels": "The same sum, on ωB97X-D3(BJ)'s orbitals in that basis, with their binding energies from PySCF's G₀W₀ (density-fitted, by analytic continuation), and with no level moved. Each estimates a band of the photoelectron spectrum, without spin–orbit coupling, though beyond about 20 eV a real band often breaks up into satellites. Levels that DFT puts deeper than 40 eV only keep DFT's energies, and are marked so. A level's make-up is Löwdin's, in the free atoms' orbitals. Each spin has levels of its own, which only roughly stand for the ion's multiplets.", "dipole_and_polarisability": "ωB97M-V without its VV10 term, in PySCF, with all electrons in x2c-TZVPPall and diffuse functions. The polarisability is the electronic part alone, from the dipole in small static fields."}, "checks_against_measurements": ["On 13 measured peak cross sections of main-group molecules (etchants, CO2 and halides of Si, Ga, Ge and Sn), BEB on Hartree–Fock's levels is off by a mean of 1.54 Å² (20.6%), and it misses the limits that were set beforehand (20% in values, 50% in their differences, and 85% of those with the right sign). Its mean signed error is -9.8%, and its largest is 3.71 Å². Its differences between related molecules are 38% off, and 10 of the 11 that are clearly not zero have the right sign. On those 13, BEB on G₀W₀'s levels is off by 22.7%, and misses the limits too. On 7 more (alcohols, oxides of nitrogen and C2H2), which are too few to judge, the two are off by 12.5% and 20.6%, or 16.1% and 19.5% with a rough value for SiMe4.", "The rates, and the cross sections away from the peak, aren't checked.", "On 240 measured photoelectron bands up to 20 eV, of 50 small closed-shell molecules with no metal (matched in order), G₀W₀ is off by a mean of 0.24 eV (1.6%) and at most 1.0 eV, which passes the limit of 3% that was set beforehand. On 58 measured first bands of closed shells, many with heavy atoms, G₀W₀ is off by a mean of 0.15 eV (1.3%) and at most 0.5 eV, which passes the limit of 3% that was set beforehand. Radicals' aren't checked.", "On 16 measured polarisabilities (of hydrides, halides, three metallocenes and OsO4), ωB97M-V is off by a mean of 0.31 Å³ (3.6%), which passes the limit of 6% that was set beforehand, as do its trends. It had no case like this one, so this counts as unchecked."], "vertical_ionisation_energy_eV": {"ωB97M-V": 7.92, "PBE0-D3(BJ)": 7.94, "r²SCAN-D4": 7.95, "B2GP-PLYP-D3(BJ)": 7.84, "CCSD(T)": 7.88}, "Hartree–Fock_orbitals_[binding_eV,kinetic_eV,electrons]": [[8.3, 13.5, 1, "moved to the ionisation energy"], [9.1, 11.1, 1], [10.3, 16.6, 1], [10.6, 14.7, 1], [11.3, 15.2, 2], [14.1, 16.0, 1], [14.8, 17.3, 1], [16.5, 12.2, 1], [19.6, 9.6, 1], [26.2, 11.0, 2]], "BEB_cross_section_Å²": {"8 eV": 0.0135, "10 eV": 0.516, "12 eV": 1.49, "15 eV": 3.14, "20 eV": 5.41, "30 eV": 7.91, "50 eV": 9.16, "70 eV": 8.93, "100 eV": 8.1, "200 eV": 5.81, "500 eV": 3.16, "1000 eV": 1.85}, "its_peak": {"eV": 53, "Å²": 9.17}, "BEB_rate_coefficient_for_Maxwellian_electrons_m³_per_s": {"kT = 2 eV": {"value": 7.3e-16, "with_the_methods'_highest_and_lowest_ionisation_energies": [7.3e-16, 7.6e-16]}, "kT = 3 eV": {"value": 4.4e-15, "with_the_methods'_highest_and_lowest_ionisation_energies": [4.4e-15, 4.5e-15]}, "kT = 5 eV": {"value": 2.2e-14, "with_the_methods'_highest_and_lowest_ionisation_energies": [2.2e-14, 2.2e-14]}, "kT = 10 eV": {"value": 8.7e-14, "with_the_methods'_highest_and_lowest_ionisation_energies": [8.7e-14, 8.7e-14]}}, "on_G₀W₀'s_levels": {"G₀W₀_levels_[binding_eV,kinetic_eV,electrons,make-up]": [[8.0, 13.5, 1, "74% Sb 5p, 26% S 3p"], [8.7, 11.2, 1, "93% Sb 5p"], [10.0, 16.3, 1, "89% S 3p"], [10.7, 15.3, 2, "64% S 3p, 26% Sb 5p"], [11.1, 15.9, 1, "59% S 3p, 28% Sb 5p"], [13.7, 16.9, 1, "53% S 3p, 20% H 1s"], [14.1, 17.4, 1, "54% S 3p, 22% H 1s"], [15.9, 10.9, 1, "65% Sb 5s, 25% S 3p"], [17.2, 9.9, 1, "75% Sb 5s"], [22.6, 11.1, 2, "68% S 3s"]], "BEB_cross_section_Å²": {"10 eV": 0.563, "12 eV": 1.66, "15 eV": 3.41, "20 eV": 5.84, "30 eV": 8.52, "50 eV": 9.78, "70 eV": 9.49, "100 eV": 8.58, "200 eV": 6.13, "500 eV": 3.32, "1000 eV": 1.94}, "its_peak": {"eV": 52, "Å²": 9.79}, "BEB_rate_coefficient_for_Maxwellian_electrons_m³_per_s": {"kT = 2 eV": 8e-16, "kT = 3 eV": 4.8e-15, "kT = 5 eV": 2.4e-14, "kT = 10 eV": 9.4e-14}, "agreement": "Its first level, at 8.01 eV, is 1% above ωB97M-V's vertical ionisation energy without its spin–orbit shift. Its peak is 7% above that on Hartree–Fock's levels, and its rate at kT = 3 eV is 9% above theirs."}, "in_ωB97M-V": {"dipole_moment_D": 1.22, "mean_polarisability_Å³": 9.96}, "atoms_in_ωB97X-D3(BJ)_Å": "Sb 0.000 0.000 0.000; S -0.543 1.503 1.774; H 0.231 2.504 1.332", "run_times": ["ωB97X-D3(BJ) relaxations of a neutral species, with its vibrations, and its single points in four functionals and with spin–orbit coupling, and its ions at that structure, its Hartree–Fock orbitals and its dipole in small fields, in PySCF (3 atoms): 179 s on 4 vCPUs (AMD EPYC).", "ωB97X-D3(BJ) single points of a neutral and its cation, with the neutral's Hartree–Fock orbitals and G0W0 levels, in PySCF (3 atoms): 25 s on 4 vCPUs (AMD EPYC)."]}